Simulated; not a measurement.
{"formula": "Ir6ZnGa5", "space_group": "Cmmm", "property": "orbital make-up of the electronic states", "method": {"name": "r²SCAN, with Löwdin's projections of the states", "program": "our DFT code", "known_error": "In our tests on 61 crystals, our DFT code and VASP agreed within 0.05 eV on a centre and 1 point on a share nine times in ten, but another choice of orbitals often changes a share by 10 to 60% of itself, and typically moves a centre by 0.1 eV, or by 0.3 for an early metal's d and 0.7 for a metal's p."}, "notes": ["Our DFT code projects the states on free atoms' orbitals, made orthogonal by Löwdin's method, and our own script averages over energy, so counts and shares are approximate.", "A shell's centre is the mean energy of the middle 80% of its filled states, over all its element's atoms, and its marks are the means around their 10% and 90% points. Its count includes its share of the bonds, so a formally empty shell has one too.", "In our tests against measurement (in arXiv:1505.05245 and arXiv:2007.11150), r²SCAN put the d states of Zn and Cd 1.6 to 3.2 eV too high.", "Energies are from the Fermi level, and states are counted down to −12 eV, or −17 for Zn 3d, Ga 4s and Ga 4p. A shell may have gaps between its marks, so its centre is a mean and needn't be a level. Weight in a distant band can pull a mark far out, and the centre too.", "Densities of states are of both spins, and are converged to about 5%, except beside narrow peaks and in dips. Those at the Fermi level are averaged over about 0.1 eV, so beside a steep edge they take in its tail.", "The rest of the states lies in shells that aren't named, such as most elements' outer s, or in no orbital, as between the atoms. Most metals' empty p shells aren't projected on, so their neighbours' counts and shares take in part of that weight.", "These states are calculated without spin–orbit coupling, which would split Ir 5d."], "structure": {"cell": {"a": 4.267, "b": 12.807, "c": 6.035}, "sites": [["Ir", "4k", 0, 0, 0.2544], ["Ir", "8n", 0, 0.3316, 0.2503], ["Zn", "2b", 0.5, 0, 0], ["Ga", "2c", 0.5, 0, 0.5], ["Ga", "4i", 0, 0.1634, 0], ["Ga", "4j", 0, 0.1669, 0.5]], "relaxed_in": "r²SCAN", "starting_structure": "a guess, made by putting other elements into a known structure and scaling its cell"}, "values": {"filled_shells": {"Ir 5d": {"electrons_per_atom": 8.2, "centre_eV": -3.51, "lower_mark_eV": -6.5, "upper_mark_eV": -1.6}, "Zn 3d": {"electrons_per_atom": 10.0, "centre_eV": -7.75, "lower_mark_eV": -8.1, "upper_mark_eV": -6.4}, "Ga 4s": {"electrons_per_atom": 1.0, "centre_eV": -8.7, "lower_mark_eV": -11.3, "upper_mark_eV": -5.1}, "Ga 4p": {"electrons_per_atom": 2.2, "centre_eV": -5.48, "lower_mark_eV": -9.6, "upper_mark_eV": -2.1}}, "states_at_the_fermi_level_per_eV_per_atom": 0.14, "mean_states_per_eV_per_atom_in_ranges_from_the_fermi_level": {"−1.5 to 0 eV": 0.27, "−0.3 to 0 eV": 0.14, "0 to 0.3 eV": 0.16, "0 to 1.5 eV": 0.45}, "shares_at_the_fermi_level_percent": {"Ir 5d": 64, "Ga 4p": 15, "Ga 4s": 9, "the rest": 11}, "states_at_the_fermi_level_per_eV_per_atom_of_its_element": {"Ir 5d": 0.18, "Zn 3d": 0.007, "Ga 4s": 0.032, "Ga 4p": 0.051}}, "ground_state": {"method": "r²SCAN", "program": "our DFT code", "energy_above_hull_meV_per_atom": 0, "magnetic_order": "none"}, "notes_on_the_results": {"notes": ["Within 1.5 eV of the Fermi level the density of states, per eV and atom and averaged over about 0.1 eV, is highest (0.89) at +0.65 eV. It stays above half of that from +0.48 to +1.18 eV. Within 1.5 eV of the Fermi level it is lowest (0.14) at −0.25 eV.", "The remaining notes are on the crystal's structure and ground state.", "Spin–orbit coupling takes the ground state's density of states at the Fermi level from 0.14 to 0.11 per eV per atom."]}, "run_times": {"this_property": ["Our DFT code, r²SCAN single point with density of states (12 atoms, 486 k-points, 2,816-point k-mesh for the density of states): 95 s on 16 vCPUs (Intel Xeon)."]}}